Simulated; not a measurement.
{"formula": "TaO2", "space_group": "P4_2/mnm", "property": "thermal expansion", "method": {"name": "harmonic phonons by finite displacements in r²SCAN", "program": "Our DFT code for the forces and phonopy 4.13 for the interpolation, with our own scripts for the force constants and sums", "known_error": "In our tests of r²SCAN, 11 of 136 crystals with a measured structure had an imaginary mode, and in 7 crystals whose lowest mode was at 20i to 73i cm⁻¹, VASP's lay within 9 cm⁻¹ of it."}, "notes": ["The electrons are smeared by 0.15 eV, which weakens any anomaly that comes from the Fermi surface.", "In a metal an imaginary mode can depend on the functional: in our test on a compound without moments, one of about 70i cm⁻¹ in r²SCAN was a real 75 in PBEsol.", "The k-points can move a metal's low modes far: in our tests a denser mesh raised one by half in one metal, and made a large imaginary one real in another.", "The values leave out spin–orbit coupling.", "The remaining notes are on the crystal's structure and ground state.", "A real form can lie above another if it is made at high pressure or temperature. DFT can also misrank two forms, as r²SCAN puts rutile above anatase, and hcp Co above bcc."], "caution": "Some of these results are doubtful; see the notes after them.", "structure": {"cell": {"a": 4.964, "c": 2.852}, "sites": [["Ta", "2a", 0, 0, 0], ["O", "4f", 0.285, 0.285, 0]], "relaxed_in": "r²SCAN", "starting_structure": "a calculated one from the Materials Project"}, "values": {"mean_linear_expansion_at_300_K_1e-6_per_K": null}, "ground_state": {"method": "r²SCAN", "program": "our DFT code", "energy_above_hull_meV_per_atom": 84, "magnetic_order": "none"}, "notes_on_the_results": {"notes": ["No expansion was calculated, since the quasi-harmonic approximation needs every phonon to be real.", "The imaginary modes weren't calculated again with more k-points, although too few can make one where the bands are steep.", "There are imaginary modes at 1 of the 7 wavevectors that were calculated. The lowest calculated mode is 91i cm⁻¹ at R. It has 92% of its kinetic energy on Ta. Ta moves furthest. So the crystal, as calculated, would distort at 0 K, unless zero-point motion prevents it. Heat can make such a structure stable, which harmonic phonons can't show.", "The remaining notes are on the crystal's structure and ground state.", "Another structure of this formula, in space group I4_1/a, lies 45 meV per atom below the crystal."]}, "run_times": {"this_property": ["Our DFT code, r²SCAN single point (6 atoms, 1,536 k-points): 7 s on 4 vCPUs (AMD EPYC).", "Our DFT code, r²SCAN single point, 22 runs: from 13 s (6 atoms, 1,536 k-points) to 63 s (24 atoms, 384 k-points) on 16 vCPUs, summing to 12 min.", "phonopy, phonon spectrum and thermal properties from given force constants (6 atoms): 2 s on 4 vCPUs (AMD EPYC).", "phonopy, phonon density of states from given force constants (6 atoms): 1 s on 4 vCPUs (AMD EPYC).", "Together these used 3.1 vCPU-hours."]}}